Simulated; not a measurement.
{"conductor": "Nb3Al (A15)", "space_group": "Pm-3n (223)", "shape": "a free-standing (100) film with both faces ending in Al and Nb", "atoms_in_the_bare_cut's_repeat": "AlNb2", "nominal_thickness_nm_at_r²SCAN's_lattice": 0.2, "series": ["The (100) films of Nb3Al (A15) with both faces ending in Al and Nb"], "about": "The ballistic conductance counts the channels that are open along the current, with the atoms at rest. It's the most that this perfect periodic structure could pass, with ideal contacts, and isn't a resistivity: a real line conducts far less once it's longer than a mean free path, and roughness can scatter its surface's states most.", "method": "Plane-wave PAW DFT in VASP, in r²SCAN, PBEsol and RPBE, at 450 eV, with the datasets Al and Nb_pv, about 15 Å of vacuum and no dipole correction. The structure is r²SCAN's, and in PBEsol and RPBE it's scaled evenly to that method's own bulk volume, without being relaxed again. The self-consistent run, which gives the work function, has a Gaussian smearing of 0.06 eV, and k-points that span 60 Å or more. In its fixed potential we took the bands and their slopes at 951 k-points in r²SCAN, on a mesh that is 4 times as fine near the Fermi level. Our own script then continued each level linearly across its cell of that mesh, found the chemical potential at 300 K, and averaged the number of open channels over the electrons' energies. The bulk's values are calculated likewise, along the same direction. The nominal thickness is that of a layer that holds the conductor's atoms at the bulk's mean volume for an atom. The excess energy is at 0 K, over as much of the bulk crystal as its atoms make, with the rest as Al metal. That is a lower bound, as the conductor may form a richer compound before it can stand beside that element. 1 fΩ m² is 10⁻¹⁵ Ω m², and one quantum is 77.5 µS.", "structure_found_by": "It's a flat cut through the crystal. It keeps r²SCAN's bulk lattice along its plane, in the shortest repeat. PBEsol relaxed all its atoms, both as cut and from a shaken start with no symmetry. The shaken one ended no lower, to within 4 meV, so r²SCAN then relaxed the other. Longer repeats and other packings weren't searched, so it needn't be the lowest form, and a real film might reconstruct or break up. r²SCAN's relaxation has 0.1 eV of smearing, and k-points that span 40 Å or more. With those it also tried a start with parallel moments and one with mixed signs. The cell is 0.150 eV lower with moments, so it was relaxed again with them, and the other methods start from those. Each method's final run also started from larger moments, whose state is taken, with no further relaxation, if it's over 3 meV lower. Another magnetic order may be lower still.", "tests": "Our sums gave free electrons' exact conductance within 1% in one, two and three dimensions, but they can miscount at a node or a small gap, usually upwards, unless the mesh there is very fine. Several metals' bulk conductances are within about 1% of those that a second code, our DFT code, gave by another method, and CoSi's and CuAl2's within 3%. A finer mesh moved most tested bulks' by at most about 1%. In seven films, of Cu, Ru, Mo, NiAl, MoP, CoSi and NbAs, a cutoff of 600 eV, 5 Å more vacuum, denser k-points or a finer mesh for the bands moved r²SCAN's conductance by at most 1.1%, its excess energy by 0.4% and its work function by 0.03 eV (0.7%). ", "lab_check": "The conductance hasn't been checked against measurements. The work functions missed our check, on 24 clean faces of ten elements, in films of 1.5 nm or more, against Derry, Kern and Worth's recommended values (as arXiv:1902.07811 quotes them). On average r²SCAN's were 0.28 eV (5.9%) off, PBEsol's 0.20 eV (4.2%) and RPBE's 0.41 eV (8.7%), mostly too low, where our mark was 5%. Their changes between faces were 38 to 43% off, against a mark of 35%, though about 89% had the right sign.", "doubts": ["Some of these results are doubtful; see the notes after them."], "results": {"r²SCAN": {"ballistic_conductance_along": {"[010]": {"in_quanta_of_2e2_over_h_per_nm_of_width": 2.09, "per_area_of_the_cross_section_per_fOhm_m2": 0.831, "the_bulk's_per_fOhm_m2": 0.964, "over_the_bulk's": 0.862, "quanta_with_the_chemical_potential_shifted_by_eV": {"-0.2": 0.83, "-0.1": 1.62, "+0.1": 2.88, "+0.2": 3.72}, "percent_in_the_up_spin": 90, "conductivity_over_the_bulk's_if_all_states_had_one_lifetime": 2.08}, "[001]": {"in_quanta_of_2e2_over_h_per_nm_of_width": 2.67, "per_area_of_the_cross_section_per_fOhm_m2": 1.06, "the_bulk's_per_fOhm_m2": 0.964, "over_the_bulk's": 1.1, "quanta_with_the_chemical_potential_shifted_by_eV": {"-0.2": 2.29, "-0.1": 2.5, "+0.1": 2.89, "+0.2": 3.04}, "percent_in_the_up_spin": 62, "conductivity_over_the_bulk's_if_all_states_had_one_lifetime": 3.85}}, "density_of_states_at_the_chemical_potential_per_eV_and_atom_of_the_conductor": 0.645, "the_bulk's_density_of_states": 1.75, "work_function_eV": 3.95, "excess_energy_eV_per_atom": 2.627, "excess_energy_per_nominal_surface_J_m2": 2.33, "moments_in_the_atoms'_spheres_muB": {"least": -0.01, "most": 0.96, "sum": 0.96}, "another_state_of_the_spins": {"from": "larger starting moments", "the_cell's_energy_over_the_state_above_eV": 0.0, "moments_muB": {"least": -0.01, "most": 0.97, "sum": 0.97}}}, "PBEsol": {"lengths_scaled_by": 0.9917, "ballistic_conductance_along": {"[010]": {"in_quanta_of_2e2_over_h_per_nm_of_width": 1.66, "per_area_of_the_cross_section_per_fOhm_m2": 0.662, "the_bulk's_per_fOhm_m2": 0.967, "over_the_bulk's": 0.685, "quanta_with_the_chemical_potential_shifted_by_eV": {"-0.2": 2.63, "-0.1": 1.86, "+0.1": 2.02, "+0.2": 3.12}, "percent_in_the_up_spin": 29, "conductivity_over_the_bulk's_if_all_states_had_one_lifetime": 0.938}, "[001]": {"in_quanta_of_2e2_over_h_per_nm_of_width": 3.15, "per_area_of_the_cross_section_per_fOhm_m2": 1.26, "the_bulk's_per_fOhm_m2": 0.967, "over_the_bulk's": 1.3, "quanta_with_the_chemical_potential_shifted_by_eV": {"-0.2": 3.39, "-0.1": 2.97, "+0.1": 3.25, "+0.2": 3.72}, "percent_in_the_up_spin": 32, "conductivity_over_the_bulk's_if_all_states_had_one_lifetime": 3.51}}, "density_of_states_at_the_chemical_potential_per_eV_and_atom_of_the_conductor": 1.39, "the_bulk's_density_of_states": 1.7, "work_function_eV": 4.39, "excess_energy_eV_per_atom": 2.717, "excess_energy_per_nominal_surface_J_m2": 2.45, "moments_in_the_atoms'_spheres_muB": {"least": 0.0, "most": 0.25, "sum": 0.49}}, "RPBE": {"lengths_scaled_by": 1.0073, "ballistic_conductance_along": {"[010]": {"in_quanta_of_2e2_over_h_per_nm_of_width": 1.93, "per_area_of_the_cross_section_per_fOhm_m2": 0.761, "the_bulk's_per_fOhm_m2": 0.961, "over_the_bulk's": 0.792, "quanta_with_the_chemical_potential_shifted_by_eV": {"-0.2": 1.95, "-0.1": 1.32, "+0.1": 2.87, "+0.2": 3.37}, "percent_in_the_up_spin": 48, "conductivity_over_the_bulk's_if_all_states_had_one_lifetime": 1.22}, "[001]": {"in_quanta_of_2e2_over_h_per_nm_of_width": 2.94, "per_area_of_the_cross_section_per_fOhm_m2": 1.16, "the_bulk's_per_fOhm_m2": 0.961, "over_the_bulk's": 1.21, "quanta_with_the_chemical_potential_shifted_by_eV": {"-0.2": 2.78, "-0.1": 2.42, "+0.1": 3.65, "+0.2": 3.6}, "percent_in_the_up_spin": 41, "conductivity_over_the_bulk's_if_all_states_had_one_lifetime": 3.62}}, "density_of_states_at_the_chemical_potential_per_eV_and_atom_of_the_conductor": 1.42, "the_bulk's_density_of_states": 1.91, "work_function_eV": 4.01, "excess_energy_eV_per_atom": 2.349, "excess_energy_per_nominal_surface_J_m2": 2.05, "moments_in_the_atoms'_spheres_muB": {"least": 0.0, "most": 0.31, "sum": 0.61}}, "PBEsol+SOC": {"no_result": "It's magnetic in PBEsol, and we added spin–orbit coupling only where there are no moments."}}, "agreement_on_the_conductance_per_area": {"[010]": {"range_across_methods_as_percent_of_their_mean": 22, "it_is": "below the bulk's in every method"}, "[001]": {"range_across_methods_as_percent_of_their_mean": 17, "it_is": "above the bulk's in every method"}}, "inside_the_film": {"about": "In r²SCAN. The shares of the conductance along [010] weigh each state by its projections on the atoms' spheres, which favour d orbitals.", "layers": 1, "percent_of_the_conductance_by_layer_from_the_top": [["AlNb2", 100.0]]}, "structure_in_r²SCAN": {"repeat_A": [[5.2049, 0.0, 0.0], [0.0, 5.2049, 0.0]], "currents'_directions": {"[010]": [1.0, 0.0, 0.0], "[001]": [0.0, 1.0, 0.0]}, "atoms_A": [["Nb", 2.602, 4.082, 7.5], ["Nb", 2.602, 1.114, 7.5], ["Al", 0.0, 0.009, 7.5]], "their_moments_muB": [0.99, 0.02, 0.01]}, "notes_on_the_results": {"doubts": ["It has moments in r²SCAN, unlike the bulk in these runs. r²SCAN tends to overestimate a metal's moments, so they may be too large or spurious.", "The methods differ by over half on the largest moment, which is part of their spread.", "In r²SCAN two starts ended in different states of the spins. "]}, "run_times": ["r²SCAN relaxation of a bulk crystal, in VASP, 4 runs (1 to 8 atoms): 12 to 96 s each on 16 vCPUs (AMD EPYC).", "r²SCAN bands of a bulk crystal, in VASP (8 atoms): 322 s on 32 vCPUs (AMD EPYC).", "PBEsol relaxation of a bulk crystal, in VASP, 4 runs (1 to 8 atoms): 6 to 52 s each on 16 vCPUs (AMD EPYC).", "PBEsol bands of a bulk crystal, in VASP (8 atoms): 122 s on 32 vCPUs (Intel Xeon).", "RPBE relaxation of a bulk crystal, in VASP, 4 runs (1 to 8 atoms): 6 to 53 s each on 16 vCPUs (AMD EPYC).", "RPBE bands of a bulk crystal, in VASP (8 atoms): 113 s on 32 vCPUs (AMD EPYC).", "PBEsol bands with spin–orbit coupling of a bulk crystal, in VASP (8 atoms): 656 s on 32 vCPUs (AMD EPYC).", "PBEsol relaxation of a film, in VASP, 2 runs (3 atoms): 46 to 188 s each on 16 vCPUs (AMD EPYC, Intel Xeon).", "r²SCAN relaxation of a film, in VASP, 2 runs (3 atoms): 112 to 454 s each on 16 vCPUs (AMD EPYC, Intel Xeon).", "r²SCAN single point of a film, in VASP, 3 runs (3 atoms): 120 to 503 s each on 16 vCPUs (AMD EPYC).", "r²SCAN relaxation of a film, in VASP, which ended unfinished (3 atoms): 800 s on 16 vCPUs (AMD EPYC).", "r²SCAN bands of a film, in VASP (3 atoms): 4,156 s on 16 vCPUs (Intel Xeon).", "r²SCAN single point of a bulk crystal, in VASP, 2 runs (1 to 8 atoms): 20 to 197 s each on 16 vCPUs (AMD EPYC).", "PBEsol bands of a film, in VASP (3 atoms): 1,486 s on 16 vCPUs (Intel Xeon).", "PBEsol single point of a film, in VASP (3 atoms): 88 s on 16 vCPUs (AMD EPYC).", "PBEsol single point of a bulk crystal, in VASP, 2 runs (1 to 8 atoms): 5 to 129 s each on 16 vCPUs (AMD EPYC).", "RPBE bands of a film, in VASP (3 atoms): 1,147 s on 16 vCPUs (AMD EPYC).", "RPBE single point of a film, in VASP (3 atoms): 126 s on 16 vCPUs (AMD EPYC).", "RPBE single point of a bulk crystal, in VASP, 2 runs (1 to 8 atoms): 37 to 91 s each on 16 vCPUs (AMD EPYC)."]}